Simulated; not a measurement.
{"formula": "Tl2CuPdF6", "space_group": "I4/mmm", "property": "relaxed structure and formation energy", "method": {"name": "r²SCAN", "program": "our DFT code", "known_error": "On oxides and halides in our tests, it missed measured formation enthalpies by 0.07 eV per atom and volumes by 1% on average. Its competing phases and elements may have used any of our builds. Put on one zero, their energies agreed within 0.13 meV per atom in nine of ten, but about one magnetic run in fifty ended in another state."}, "notes": ["A learned potential took the relaxation's first steps, and DFT finished it. No distortion of lower symmetry was looked for, except any that an order of spins or orbitals brings, so the crystal may be unstable against one.", "The values with spin–orbit coupling rest on a further run, with no atom moved and the spins started along c. All the others leave it out. In our tests on six compounds, our DFT code and VASP differed by 0.01 eV per atom on average in the coupling's effect on the formation energy.", "The hull is built from a list of measured and predicted phases of these elements, in the same method. Most of those were relaxed by a learned potential and then loosely by DFT, which in a few left the potential's cell as it was.", "In our tests the cohesive energies of 22 transition metals missed by 0.4 eV per atom on average, and a compound carries its elements' errors in proportion.", "Without spin–orbit coupling, which lowers free atoms of Tl, Pb, Bi and Po, the cohesive energy is too high.", "A label such as F1 counts that element's sites, in the structure's order.", "Our list of phases has no other structure of this formula, so none was compared.", "Its gap is called direct or indirect in the zone of the magnetic cell, which is twice as large as the crystal's primitive cell and folds its bands.", "r²SCAN can choose the wrong magnetic order, or give one to a crystal that really has none."], "caution": "Some of these results are doubtful; see the notes after them.", "values": {"formation_energy_eV_per_atom": -1.788, "energy_above_hull_meV_per_atom": 6, "cohesive_energy_eV_per_atom": 3.53, "band_gap_eV": 1.03, "gap_is_direct": false, "least_direct_gap_eV": 1.21, "density_g_per_cm3": 7.71, "volume_Å3_per_atom": 14.91, "magnetic_order": "antiferromagnetic", "kind_of_order_is_decided_in_this_method": true, "net_moment_μB_per_formula_unit": 0.0, "formation_energy_with_spin_orbit_eV_per_atom": -1.748, "band_gap_with_spin_orbit_eV": 1.02, "dimensions_of_bonding": 3, "is_polar": false, "nearest_neighbours_Å": {"Cu–F": 1.92, "Pd–F": 2.15, "Tl–F": 2.9}, "neighbours": {"Tl": "12 F (4 at 2.90 and 8 at 3.02 Å) [TlF₁₂ cuboctahedron]", "Cu": "6 F (4 at 1.92 and 2 at 2.28 Å) [CuF₆ octahedron, uneven bonds]", "Pd": "6 F (2 at 2.15 and 4 at 2.18 Å) [PdF₆ octahedron]", "F1": "1 Pd at 2.15 Å, 1 Cu at 2.28 Å (Pd–F–Cu 180°) and 4 Tl at 2.90 Å", "F2": "1 Cu at 1.92 Å, 1 Pd at 2.18 Å (Cu–F–Pd 180°) and 4 Tl at 3.02 Å"}, "shortest_distances_of_other_pairs_Å": {"Tl–Cu": 3.65, "Tl–Pd": 3.65}, "lowest_mixture_of_other_formulas": [{"formula": "TlCuF3", "space_group": "I4/mcm", "share_of_atoms": 0.5, "formation_energy_eV_per_atom": -1.91, "structure_is_from": "our own calculations"}, {"formula": "TlPdF3", "space_group": "Pm-3m", "share_of_atoms": 0.5, "formation_energy_eV_per_atom": -1.678, "structure_is_from": "the Materials Project"}], "energy_above_that_mixture_meV_per_atom": 6}, "structure": {"cell": {"a": 5.808, "c": 8.842}, "sites": [["Tl", "4d", 0, 0.5, 0.25], ["Cu", "2a", 0, 0, 0], ["Pd", "2b", 0, 0, 0.5], ["F", "4e", 0, 0, 0.2574], ["F", "8h", 0.2342, 0.2342, 0]], "relaxed_in": "r²SCAN", "before_relaxation": {"source": "a calculated one from the Open Quantum Materials Database", "space_group": "Fm-3m", "cell": {"a": 8.301}, "sites": [["Tl", "8c", 0.25, 0.25, 0.25], ["Cu", "4a", 0, 0, 0], ["Pd", "4b", 0.5, 0.5, 0.5], ["F", "24e", 0.243, 0, 0]]}}, "notes_on_the_results": {"notes": ["The crystal's relaxation began in space group Fm-3m with 10 atoms in the primitive cell, and didn't keep that symmetry.", "Through its 12 F, Tl shares faces with 6 Tl, 4 Cu and 4 Pd, and corners with 12 Tl. Through its 6 F, Cu shares faces with 8 Tl, and corners with 6 Pd. Through its 6 F, Pd shares faces with 8 Tl, and corners with 6 Cu.", "The formation energy is relative to hcp Tl, fcc Cu, fcc Pd (ferromagnetic in r²SCAN, unlike the real metal; the moments lower that metal by about 10 meV per Pd atom) and F₂ molecules.", "Against the structure on which the magnetic orders were first compared, the lowest one's relaxation strains the crystal by up to 5.4% and shifts atoms by up to 0.13 Å.", "Without a U, the gap in r²SCAN of a compound with moments on an open d shell can be several times too narrow."]}, "run_times": {"relaxation_and_ground_state": ["The learned potential PET-MAD, first guess at the structure, which DFT may not use (10 atoms): 16 s on 4 vCPUs (Intel Xeon).", "Our DFT code, r²SCAN single point (10 atoms, 4×4×4 k-mesh, spin-polarised): 13 s on 4 vCPUs (Intel Xeon).", "Our DFT code, r²SCAN relaxation, 5 runs (spin-polarised): from 9 s (10 atoms, 9×9×9 k-mesh, 2 steps) to 18 s (20 atoms, 150 k-points, 5 steps) on 16 vCPUs, summing to 62 s.", "Our DFT code, r²SCAN single point, 9 runs (light settings): from 5 s (10 atoms, 5×5×5 k-mesh) to 39 s (20 atoms, 64 k-points, spin-polarised) on 4 vCPUs, summing to 2.7 min.", "Our DFT code, r²SCAN single point with band energies, 3 runs (20 atoms, 150 k-points, spin-polarised): from 8 s (bands at 27 k-points) to 22 s (bands at 61 k-points) on 16 vCPUs (AMD EPYC), summing to 45 s.", "Our DFT code, r²SCAN single point with band energies (20 atoms, 36 k-points, bands at 10 k-points, spin-polarised): 29 s on 4 vCPUs (Intel Xeon).", "Our DFT code, r²SCAN+SOC single point with band energies (20 atoms, 36 k-points, bands at 10 k-points): 14 s on 16 vCPUs (AMD EPYC).", "Together these used 47 vCPU-minutes."]}}